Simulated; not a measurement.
{"formula": "Y5PdZn4", "space_group": "P4/mmm", "property": "orbital make-up of the electronic states", "method": {"name": "r²SCAN, with Löwdin's projections of the states", "program": "our DFT code", "known_error": "In our tests on 61 crystals, our DFT code and VASP agreed within 0.05 eV on a centre and 1 point on a share nine times in ten, but another choice of orbitals often changes a share by 10 to 60% of itself, and typically moves a centre by 0.1 eV, or by 0.3 for an early metal's d and 0.7 for a metal's p."}, "notes": ["Our DFT code projects the states on free atoms' orbitals, made orthogonal by Löwdin's method, and our own script averages over energy, so counts and shares are approximate.", "A shell's centre is the mean energy of the middle 80% of its filled states, over all its element's atoms, and its marks are the means around their 10% and 90% points. Its count includes its share of the bonds, so a formally empty shell has one too.", "In our tests against measurement (in arXiv:1505.05245 and arXiv:2007.11150), r²SCAN put the d states of Zn and Cd 1.6 to 3.2 eV too high.", "Energies are from the Fermi level, and states are counted down to −12 eV, or −17 for Y 4d and Zn 3d. A shell may have gaps between its marks, so its centre is a mean and needn't be a level. Weight in a distant band can pull a mark far out, and the centre too.", "Densities of states are of both spins, and are converged to about 5%, except beside narrow peaks and in dips. Those at the Fermi level are averaged over about 0.1 eV, so beside a steep edge they take in its tail.", "The rest of the states lies in shells that aren't named, such as most elements' outer s, or in no orbital, as between the atoms. Most metals' empty p shells aren't projected on, so their neighbours' counts and shares take in part of that weight.", "The d shell of Y is wide enough to take in part of the neighbours' states, so its weight in the filled states and at the Fermi level can be too high."], "values": {"filled_shells": {"Y 4d": {"electrons_per_atom": 2.4, "centre_eV": -1.84, "lower_mark_eV": -4.6, "upper_mark_eV": -0.3}, "Pd 4d": {"electrons_per_atom": 9.3, "centre_eV": -3.36, "lower_mark_eV": -4.0, "upper_mark_eV": -2.5}, "Zn 3d": {"electrons_per_atom": 9.9, "centre_eV": -7.21, "lower_mark_eV": -7.3, "upper_mark_eV": -7.1}}, "states_at_the_fermi_level_per_eV_per_atom": 0.77, "mean_states_per_eV_per_atom_in_ranges_from_the_fermi_level": {"−1.5 to 0 eV": 0.65, "−0.3 to 0 eV": 0.68, "0 to 0.3 eV": 0.79, "0 to 1.5 eV": 0.68}, "shares_at_the_fermi_level_percent": {"Y 4d": 74, "Pd 4d": 2, "Zn 3d": 1, "the rest": 24}, "states_at_the_fermi_level_per_eV_per_atom_of_its_element": {"Y 4d": 1.14, "Pd 4d": 0.12, "Zn 3d": 0.021}}, "structure": {"cell": {"a": 3.558, "c": 17.672}, "sites": [["Y", "1a", 0, 0, 0], ["Y", "2g", 0, 0, 0.2019], ["Y", "2g", 0, 0, 0.4035], ["Pd", "1d", 0.5, 0.5, 0.5], ["Zn", "2h", 0.5, 0.5, 0.1018], ["Zn", "2h", 0.5, 0.5, 0.3008]], "relaxed_in": "r²SCAN", "starting_structure": "a calculated one from the Alexandria database"}, "ground_state": {"method": "r²SCAN", "program": "our DFT code", "energy_above_hull_meV_per_atom": 2, "magnetic_order": "none"}, "notes_on_the_results": {"notes": ["Within 1.5 eV of the Fermi level the density of states, per eV and atom and averaged over about 0.1 eV, is highest (1.06) at the upper end of that range. Within 1.5 eV of the Fermi level it is lowest (0.49) at +1.10 eV."]}, "run_times": {"this_property": ["Our DFT code, r²SCAN single point with density of states (10 atoms, 300 k-points, 1,296-point k-mesh for the density of states): 22 s on 16 vCPUs (AMD EPYC)."]}}